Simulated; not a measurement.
{"formula": "Ba5P4", "space_group": "Pnma", "property": "orbital make-up of the electronic states", "method": {"name": "r²SCAN+rVV10, with Löwdin's projections of the states", "program": "our DFT code", "known_error": "In our tests on 61 crystals, our DFT code and VASP agreed within 0.05 eV on a centre and 1 point on a share nine times in ten, but another choice of orbitals often changes a share by 10 to 60% of itself, and typically moves a centre by 0.1 eV, or by 0.3 for an early metal's d and 0.7 for a metal's p."}, "notes": ["Our DFT code projects the states on free atoms' orbitals, made orthogonal by Löwdin's method, and our own script averages over energy, so counts and shares are approximate.", "A shell's centre is the mean energy of the middle 80% of its filled states, over all its element's atoms, and its marks are the means around their 10% and 90% points. Its count includes its share of the bonds, so a formally empty shell has one too.", "Energies are from the valence-band top, and states are counted down to −17 eV. A shell may have gaps between its marks, so its centre is a mean and needn't be a level. Weight in a distant band can pull a mark far out, and the centre too.", "The shares of the highest filled and the lowest empty state are means over any states that are degenerate with them. Those within 0.3 eV can differ, since a flatter band nearby can outweigh that state.", "The rest of the states lies in shells that aren't named, such as most elements' outer s, or in no orbital, as between the atoms. Most metals' empty p shells aren't projected on, so their neighbours' counts and shares take in part of that weight.", "The empty d shell of Ba is projected on for the shares, and not for the counts.", "The d shell of Ba is wide enough to take in part of the neighbours' states, so its weight in the filled states can be too high.", "These states are calculated without spin–orbit coupling, which would split Ba 5p.", "The remaining notes are on the crystal's structure and ground state.", "The gap in r²SCAN+rVV10 is typically 20 to 30% too narrow, by our tests."], "structure": {"cell": {"a": 8.346, "b": 16.501, "c": 8.432}, "sites": [["Ba", "4c", 0.2398, 0.25, 0.0075], ["Ba", "8d", 0.0618, 0.1012, 0.6721], ["Ba", "8d", 0.0991, 0.6041, 0.844], ["P", "4c", 0.1366, 0.25, 0.4154], ["P", "4c", 0.332, 0.25, 0.6071], ["P", "8d", 0.2416, 0.0521, 0.0139]], "relaxed_in": "r²SCAN+rVV10", "starting_structure": "a measured one from the Crystallography Open Database"}, "values": {"filled_shells": {"Ba 5p": {"electrons_per_atom": 6.0, "centre_eV": -13.23, "lower_mark_eV": -13.8, "upper_mark_eV": -12.6}, "P 3p": {"electrons_per_atom": 4.7, "centre_eV": -1.39, "lower_mark_eV": -3.9, "upper_mark_eV": -0.4}}, "shares_within_0.3_eV_of_the_valence_band_top_percent": {"P 3p": 77, "Ba 5d": 17, "the rest": 6}, "shares_within_0.3_eV_of_the_conduction_band_bottom_percent": {"Ba 5d": 69, "P 3p": 18, "the rest": 14}, "shares_of_the_highest_filled_state_percent": {"P 3p": 83, "Ba 5d": 11, "the rest": 5}, "shares_of_the_lowest_empty_state_percent": {"Ba 5d": 66, "P 3p": 17, "the rest": 17}}, "ground_state": {"method": "r²SCAN+rVV10", "program": "our DFT code", "energy_above_hull_meV_per_atom": 0, "magnetic_order": "none"}, "notes_on_the_results": {"notes": ["The highest energy at which Ba 5p holds most of the states is −12.75 eV, and the next band begins 1.75 eV above that."]}, "run_times": {"this_property": ["Our DFT code, r²SCAN+rVV10 single point with density of states, 2 runs (36 atoms, 3×3×3 k-mesh, 196-point k-mesh for the density of states): 1.9 to 2.7 min each on 16 vCPUs (AMD EPYC).", "Of these, the runs added for the analysis of the shells (methods run: r²SCAN+rVV10) used 31 vCPU-minutes.", "Of these, the runs added for the analysis of the band edges (methods run: r²SCAN+rVV10) used 43 vCPU-minutes.", "A calculation may also rest on runs that weren't added for it."]}}